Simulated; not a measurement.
{"formula": "Ra2NBr", "space_group": "R-3m", "property": "relaxed structure and formation energy", "method": {"name": "r²SCAN+rVV10", "program": "dft", "known_error": "On compounds with a large volume per atom in our tests, it missed measured formation enthalpies by 0.06 eV per atom and volumes by 1.7% on average."}, "notes": ["A learned potential took the relaxation's first steps, and DFT finished it. No distortion of lower symmetry was looked for, except any that an order of spins or orbitals brings, so the crystal may be unstable against one.", "The values with spin–orbit coupling rest on a further run, with no atom moved. All the others leave it out.", "The hull is built from a list of measured and predicted phases of these elements, in the same method. Most of those were relaxed by a learned potential and then loosely by DFT, which in a few left the potential's cell as it was.", "The formation energy is relative to bcc Ra, N₂ molecules and solid Br₂.", "Our list of phases has no other structure of this formula, so none was compared.", "Nearly all the compounds of Ra from which the hull is built are copies of like elements' compounds, so a missing competing phase is likelier than usual.", "Radium has no stable isotope, so this crystal is radioactive."], "caution": "Some of these results are doubtful; see the notes after them.", "values": {"formation_energy_eV_per_atom": -1.304, "energy_above_hull_meV_per_atom": 0, "cohesive_energy_eV_per_atom": 3.71, "band_gap_eV": 1.05, "gap_is_direct": false, "least_direct_gap_eV": 1.17, "density_g_per_cm3": 7.19, "volume_Å3_per_atom": 31.51, "magnetic_order": "none", "formation_energy_with_spin_orbit_eV_per_atom": -1.306, "band_gap_with_spin_orbit_eV": 0.99, "least_direct_gap_with_spin_orbit_eV": 1.11, "dimensions_of_bonding": 3, "is_polar": false, "nearest_neighbours_Å": {"Ra–N": 2.87, "Ra–Br": 3.54}, "neighbours": {"Ra": "3 N at 2.87 Å and 3 Br at 3.54 Å [RaN₃Br₃ octahedron, angles 73 to 95°]", "N": "6 Ra at 2.87 Å", "Br": "6 Ra at 3.54 Å"}, "shortest_distances_of_other_pairs_Å": {"Ra–Ra": 3.9}, "lowest_mixture_of_other_formulas": [{"formula": "Ra4N2Br", "space_group": "R-3m", "share_of_atoms": 0.656, "formation_energy_eV_per_atom": -0.927, "structure_is_by_analogy": true}, {"formula": "RaBr2", "space_group": "Pnma", "share_of_atoms": 0.188, "formation_energy_eV_per_atom": -2.511, "structure_is_by_analogy": true}, {"formula": "Ra2N2Br", "space_group": "C2/c", "share_of_atoms": 0.156, "formation_energy_eV_per_atom": -1.213, "structure_is_by_analogy": true}], "energy_above_that_mixture_meV_per_atom": -36}, "structure": {"cell": {"a": 4.217, "c": 24.556}, "sites": [["Ra", "6c", 0, 0, 0.2712], ["N", "3a", 0, 0, 0], ["Br", "3b", 0, 0, 0.5]], "relaxed_in": "r²SCAN+rVV10", "before_relaxation": {"source": "a guess, made by putting other elements into another crystal's structure, with its cell estimated from like compounds, by learned potentials and a fit to DFT's volumes", "space_group": "R-3m", "cell": {"a": 4.188, "c": 25.211}, "sites": [["Ra", "6c", 0, 0, 0.2726], ["N", "3a", 0, 0, 0], ["Br", "3b", 0, 0, 0.5]]}}, "notes_on_the_results": {"notes": ["Through its 3 N and 3 Br, Ra shares edges with 12 Ra, and corners with 6 Ra (Ra–N/Br–Ra 180°).", "The relaxed crystal is itself among the listed phases, one built by analogy with a form of Ba₂NBr.", "No moments survive from a start with parallel spins.", "The band gap is indirect, from the zone-boundary point k = (0, 0.5, 1) to Γ. The least direct gap lies at the zone-boundary point k = (0, 0.5, 1). Here k is in the reciprocal axes of the conventional cell.", "At its size, the gap in r²SCAN+rVV10 is typically 20 to 40% too narrow, by our tests, and can be under half the real one."]}, "run_times": {"relaxation_and_ground_state": ["The learned potential PET-MAD, first guess at the structure, which DFT may not use (4 atoms): 8 s on 4 vCPUs (AMD EPYC).", "r²SCAN+rVV10 single point, 3 runs (4 atoms): from 10 s (50 k-points) to 37 s (100 k-points, spin-polarised) on 4 vCPUs (Intel Xeon), summing to 61 s.", "r²SCAN+rVV10 relaxation (4 atoms, 100 k-points, 6 steps): 57 s on 4 vCPUs (Intel Xeon).", "r²SCAN+rVV10 single point with band energies, 2 runs (4 atoms, 100 k-points): 12 s (bands at 8 k-points) and 16 s (bands at 50 k-points) on 4 vCPUs (Intel Xeon).", "r²SCAN+rVV10+SOC single point with band energies (4 atoms, 50 k-points, bands at 9 k-points): 38 s on 4 vCPUs (Intel Xeon).", "Together these used 13 vCPU-minutes."]}}